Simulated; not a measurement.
{"formula": "Ba3AlO4F", "space_group": "Pnma", "property": "large polarons", "method": {"name": "r²SCAN, by Fröhlich's model and Feynman's solution of it, from the band masses, the Born charges and the vibrations at Γ", "program": "dft", "known_error": "In our tests on six simple semiconductors and halides, the electrons' coupling lay within 20% of the value that follows from measurements in five (listed by Devreese, arXiv:cond-mat/0004497) and was half of it in CuCl (whose measured phonon we took from memory), and holes, edges of d or f bands and compounds of Pb, Bi or Po weren't tested."}, "notes": ["Masses are in electron masses, at the polar phonons' energy from each band edge, and α is the Fröhlich coupling. The model leaves out short-range forces, which can trap a carrier whatever its α.", "Here k is in the reciprocal vectors of the cell that is given.", "The remaining notes are on the crystal's structure and ground state.", "The gap in r²SCAN is typically 20 to 30% too narrow, by our tests."], "structure": {"cell": {"a": 10.441, "b": 8.136, "c": 7.259}, "sites": [["Ba", "4c", 0.035, 0.25, 0.0993], ["Ba", "8d", 0.1673, 0.0249, 0.6001], ["Al", "4c", 0.3976, 0.25, 0.8104], ["O", "4c", 0.2324, 0.25, 0.8704], ["O", "4c", 0.4898, 0.25, 0.0153], ["O", "8d", 0.0717, 0.5655, 0.1936], ["F", "4c", 0.2716, 0.25, 0.3372]], "relaxed_in": "r²SCAN", "starting_structure": "a guess, made by putting other elements into another crystal's structure, and relaxing or resizing it with learned potentials"}, "values": {"electron_frohlich_coupling": 3.81, "electron_polaron_binding_meV": 187, "electron_polaron_mass_m_e": 2.1, "hole_frohlich_coupling": 8.69, "hole_polaron_binding_meV": null, "hole_polaron_mass_m_e": null, "mean_longitudinal_polar_phonon_meV": 46}, "ground_state": {"method": "r²SCAN", "program": "dft", "energy_above_hull_meV_per_atom": 0, "magnetic_order": "none"}, "notes_on_the_results": {"notes": ["ε∞ is 3.39 and ε₀ is 15.7, and 1/ε∞ − 1/ε₀, as a mean over directions, is 0.231. The longitudinal polar modes that screen most lie between 35 and 96 meV.", "Electrons, at Γ: the conductivity mass is 0.89, and α uses ⟨√m⟩² = 0.89. Summed over the polar modes, α is 3.81, and with a mean phonon of 46 meV the length √(ħ/2mω) is 9.6 Å. The polaron is bound by 187 meV, and its mass is 2.1.", "Holes, at the zone-boundary point k = (0.5, 0, 0.5): the conductivity mass is 3.7, and α uses ⟨√m⟩² = 4.6, over 2 bands. Summed over the polar modes, α is 8.69, and with a mean phonon of 46 meV the length √(ħ/2mω) is 4.2 Å. The polaron is bound by 506 meV, and its mass is 890. With the band's anisotropy, the coupling is taken to add to the polaron's mass as α = 11.62 would in a round band. The bands' mixing, which is left out, would make the polaron heavier. By direction and band, the masses run from about 1.8 to 38 or more, so one mass stands for them only roughly. The polaron's binding and mass count as no value, since so strongly coupled a carrier may well trap itself and hop, which a large polaron's model doesn't describe."]}, "run_times": {"this_property": ["r²SCAN DFPT Γ-point phonons, permittivity and Born charges with their ground state (36 atoms, 24 k-points, further k-points of its own for the field's response): 3.5 min on 16 vCPUs (Intel Xeon).", "r²SCAN single point with band energies, 3 runs (36 atoms, 24 k-points): from 14 s (bands at 10 k-points) to 49 s (bands at 56 k-points) on 16 vCPUs (Intel Xeon), summing to 1.8 min.", "Together these used 83 vCPU-minutes."]}}